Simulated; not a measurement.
{"formula": "Ti4Pd5Ag", "space_group": "P4/mmm", "property": "relaxed structure and formation energy", "method": {"name": "r²SCAN", "program": "dft", "known_error": "On alloys and other crystals with few anions or none in our tests, it missed measured formation enthalpies by 0.05 eV per atom and volumes by 1.5% on average. Its competing phases and elements may have used any of our builds. Put on one zero, their energies agreed within 0.13 meV per atom in nine of ten, but about one magnetic run in fifty ended in another state."}, "notes": ["A learned potential took the relaxation's first steps, and DFT finished it. No distortion of lower symmetry was looked for, except any that an order of spins or orbitals brings, so the crystal may be unstable against one.", "The hull is built from a list of measured and predicted phases of these elements, in the same method. Most of those were relaxed by a learned potential and then loosely by DFT, which in a few left the potential's cell as it was.", "In our tests the cohesive energies of 22 transition metals missed by 0.4 eV per atom on average, and a compound carries its elements' errors in proportion.", "The states at the Fermi level are averaged over about 0.1 eV.", "A label such as Ti1 counts that element's sites, in the structure's order.", "The formation energy is relative to ω-Ti (lower in r²SCAN than its usual form), fcc Pd (ferromagnetic in r²SCAN, unlike the real metal; the moments lower that metal by about 10 meV per Pd atom) and fcc Ag.", "Our list of phases has no other structure of this formula, so none was compared.", "r²SCAN can give a metal moments that are too large, or that the real one lacks, and can choose the wrong order."], "caution": "Some of these results are doubtful; see the notes after them.", "values": {"formation_energy_eV_per_atom": -0.483, "energy_above_hull_meV_per_atom": 47, "cohesive_energy_eV_per_atom": 4.69, "band_gap_eV": 0.0, "states_at_fermi_level_per_eV_per_atom": 0.83, "unenhanced_sommerfeld_coefficient_mJ_per_K2_per_mol_of_atoms": 1.96, "density_g_per_cm3": 8.85, "volume_Å3_per_atom": 15.6, "magnetic_order": "antiferromagnetic", "kind_of_order_is_decided_in_this_method": false, "net_moment_μB_per_formula_unit": 0.0, "dimensions_of_bonding": 3, "is_polar": false, "nearest_neighbours_Å": {"Ti–Pd": 2.69, "Ag–Ag": 2.85}, "neighbours": {"Ti1": "8 Pd at 2.78 Å and 4 Ti at 2.85 Å [cuboctahedron]", "Ti2": "8 Pd (4 at 2.69 and 4 at 2.78 Å) and 4 Ti at 2.85 Å [cuboctahedron]", "Pd1": "8 Ti at 2.78 Å and 4 Pd at 2.85 Å [cuboctahedron]", "Pd2": "8 Ti at 2.78 Å and 4 Pd at 2.85 Å [cuboctahedron]", "Pd3": "4 Ti at 2.69 Å, 4 Pd at 2.85 Å and 4 Ag at 2.88 Å [cuboctahedron]", "Ag": "4 Ag at 2.85 Å and 8 Pd at 2.88 Å [cuboctahedron]"}, "shortest_distances_of_other_pairs_Å": {"Ti–Ag": 3.84}, "lowest_mixture_of_other_formulas": [{"formula": "Ti2Pd3", "space_group": "Cmcm", "share_of_atoms": 0.75, "formation_energy_eV_per_atom": -0.616, "structure_is_from": "the Materials Project"}, {"formula": "Ti2Pd", "space_group": "I4/mmm", "share_of_atoms": 0.15, "formation_energy_eV_per_atom": -0.453, "structure_is_from": "the Materials Project"}, {"formula": "Ag", "share_of_atoms": 0.1}], "energy_above_that_mixture_meV_per_atom": 47}, "structure": {"cell": {"a": 2.854, "c": 19.152}, "sites": [["Ti", "2g", 0, 0, 0.0997], ["Ti", "2g", 0, 0, 0.2994], ["Pd", "1c", 0.5, 0.5, 0], ["Pd", "2h", 0.5, 0.5, 0.1993], ["Pd", "2h", 0.5, 0.5, 0.3925], ["Ag", "1b", 0, 0, 0.5]], "relaxed_in": "r²SCAN", "before_relaxation": {"source": "a calculated one from the Alexandria database", "space_group": "P4/mmm", "cell": {"a": 2.903, "c": 18.865}, "sites": [["Ti", "2g", 0, 0, 0.0997], ["Ti", "2g", 0, 0, 0.3], ["Pd", "1c", 0.5, 0.5, 0], ["Pd", "2h", 0.5, 0.5, 0.1993], ["Pd", "2h", 0.5, 0.5, 0.3913], ["Ag", "1b", 0, 0, 0.5]]}}, "notes_on_the_results": {"notes": ["The magnetic order is undecided, since the lowest states are too close to rank with confidence."]}, "run_times": {"relaxation_and_ground_state": ["The learned potential PET-MAD, first guess at the structure, which DFT may not use (10 atoms): 18 s on 4 vCPUs (AMD EPYC).", "r²SCAN single point, 11 runs (10 atoms): from 10 s (64 k-points, spin-polarised) to 37 s (288 k-points, spin-polarised, light settings) on 4 vCPUs (AMD EPYC), summing to 3.6 min.", "r²SCAN single point, 18 runs (spin-polarised): from 13 s (10 atoms, 576 k-points) to 42 s (40 atoms, 72 k-points, light settings) on 16 vCPUs, summing to 7.0 min.", "r²SCAN relaxation, 2 runs (10 atoms, spin-polarised): 15 s (242 k-points, 6 steps) and 20 s (576 k-points, 4 steps) on 16 vCPUs (AMD EPYC).", "r²SCAN single point, 7 runs (20 atoms, spin-polarised, light settings): from 62 s (144 k-points) to 1.8 min (169 k-points) on 16 vCPUs (AMD EPYC), summing to 8.6 min.", "r²SCAN single point with band energies (20 atoms, 288 k-points, bands at 110 k-points, spin-polarised): 55 s on 16 vCPUs (AMD EPYC).", "Together these used 4.8 vCPU-hours."]}}